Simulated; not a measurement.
{"material": "amorphous Si₆₄P₂₀B₉Al₇ oxide", "nominal_atomic_percent": {"Al": 2.32, "B": 2.98, "O": 66.89, "P": 6.62, "Si": 21.19}, "how_its_cells_were_made": "The learned potential PET-MAD-S 1.6 cooled 6 melts of about 100 atoms (starting temperature 4200 to 4500 K) at 120 K/ps, with its pressure corrected to DFT's, to 45% of their starting temperature, and then to 300 K in a few ps. VASP, in r²SCAN+rVV10 without spin, then relaxed each glass's atoms and volume at 0 K. Springs kept the hot anions from pairing. So fast a quench leaves more disorder than a real glass has, and the composition may really crystallise or unmix.", "cell": "Number 2 of 6. One cell's values scatter about the glass's.", "atoms_in_the_cell": {"Al": 3, "B": 3, "O": 66, "P": 6, "Si": 21}, "structure": {"method": "A learned potential's quench, last relaxed in r²SCAN+rVV10 by our DFT code.", "cubic_cell_side_angstrom": 11.088, "positions_angstrom": {"Al": [[5.55, 8.0, 5.08], [3.03, 7.96, 2.18], [10.75, 2.54, 8.17]], "B": [[2.85, 8.04, 4.87], [10.66, 3.16, 0.82], [0.66, 8.06, 0.28]], "O": [[10.44, 7.7, 0.53], [4.74, 2.42, 4.77], [5.96, 9.68, 5.01], [8.19, 7.51, 1.93], [0.89, 8.42, 10.02], [5.45, 7.75, 6.84], [7.2, 0.47, 5.91], [10.65, 10.61, 9.64], [4.45, 4.74, 5.75], [0.27, 4.75, 6.15], [2.61, 6.91, 5.78], [10.7, 4.17, 8.77], [0.89, 6.59, 7.75], [0.66, 2.38, 0.45], [1.12, 1.75, 8.57], [4.68, 10.67, 10.27], [9.55, 1.71, 9.14], [7.3, 7.04, 8.52], [5.97, 2.75, 10.32], [6.79, 7.1, 4.27], [9.19, 5.78, 9.87], [9.31, 6.0, 7.26], [9.22, 9.79, 1.31], [8.28, 10.9, 10.17], [6.62, 9.64, 0.55], [1.15, 9.93, 7.71], [7.62, 4.22, 8.56], [2.79, 3.3, 7.4], [10.85, 7.18, 5.42], [2.02, 3.89, 1.96], [6.62, 9.8, 7.97], [0.61, 3.26, 4.25], [2.22, 10.68, 9.96], [4.67, 4.45, 0.73], [10.52, 3.65, 2.07], [5.95, 6.38, 1.85], [8.36, 10.11, 4.15], [6.7, 4.05, 5.0], [8.02, 5.17, 2.99], [1.58, 8.21, 1.21], [6.39, 0.47, 3.54], [9.35, 4.02, 4.92], [0.52, 5.74, 3.34], [5.25, 3.65, 7.99], [6.87, 1.53, 8.22], [9.71, 3.58, 10.98], [3.69, 10.58, 7.89], [8.02, 2.53, 3.29], [10.56, 2.43, 6.4], [3.66, 1.53, 9.18], [2.78, 9.33, 5.62], [3.47, 5.68, 7.98], [2.39, 3.6, 10.09], [0.41, 5.31, 10.92], [5.38, 8.28, 9.66], [4.2, 8.77, 1.06], [1.82, 8.02, 3.8], [4.06, 7.95, 4.11], [3.3, 6.26, 2.05], [5.82, 2.36, 1.83], [3.53, 2.16, 0.68], [10.41, 8.16, 3.12], [4.88, 4.55, 3.36], [2.94, 8.19, 8.06], [8.89, 10.87, 7.81], [7.82, 0.85, 1.33]], "P": [[10.36, 4.78, 10.15], [9.37, 0.22, 9.2], [5.15, 3.82, 4.69], [3.57, 0.02, 9.34], [7.07, 10.62, 4.61], [10.73, 3.56, 5.42]], "Si": [[2.64, 9.5, 7.17], [6.15, 8.2, 8.2], [0.95, 9.82, 9.31], [2.16, 3.06, 0.54], [2.43, 2.61, 8.81], [7.99, 3.95, 4.0], [0.72, 4.23, 2.86], [10.81, 6.21, 6.7], [5.01, 2.89, 0.56], [7.0, 1.55, 2.52], [5.19, 9.19, 11.0], [6.48, 3.03, 8.8], [7.96, 10.5, 0.66], [7.26, 0.11, 7.47], [8.26, 5.75, 8.5], [2.48, 6.8, 7.38], [7.22, 6.6, 2.83], [0.37, 7.27, 3.91], [4.02, 4.36, 7.27], [9.58, 8.27, 1.75], [4.64, 5.46, 2.0]]}}, "density": {"method": "The volume that VASP's r²SCAN+rVV10 gave after the learned potential's quench.", "known_error": "It was 4% from the measured density (root mean square) in 45 oxide glasses and dense films.", "g_per_cm3": 2.37}, "thermal_conductivity": {"method": "Calculated by the harmonic theory of Allen and Feldman, in r²SCAN+rVV10 without spin, by our plane-wave PAW DFT code. That relaxed the cell's atoms again at its volume, to 0.003 eV/Å, and found its force constants by perturbation theory, at 500 eV and Γ. They were interpolated to 4×4×4 wavevectors, with the long-ranged forces of the Born charges. A mode's diffusivity sums its couplings to the others by the heat flux, and we gave that sum's delta function a Gaussian's standard deviation of 1.6 meV, which is four spacings of the lower half of the modes. The modes have Bose–Einstein statistics, and the structure is frozen at every temperature. Anharmonicity, the long free paths of sound waves, any electrons' heat and a film's interfaces are left out.", "known_error": "It usually reads low, and it failed its check on films. For about 55 bulk oxide glasses at room temperature, it gave a median 0.8 of the measured value, and 0.65 to 1.1 for eight in ten. About a quarter of those were measured as diffusivities, which we multiplied by our own heat capacities. For 19 oxide and nitride films the median was 0.8 too, but that range was 0.5 to 1.6, and it predicted the changes between one laboratory's films no better than assuming none. In–Zn and In–Ga–Zn oxides read 0.45 to 0.75, and no oxide of Hf or Zr could be checked. Other temperatures are nearly unchecked, and the cold values can be much lower still, as Si₃N₄'s was at 100 K.", "at_300_k_w_per_m_k": 0.868, "along_x_y_and_z_at_300_k_w_per_m_k": [0.849, 0.762, 0.992], "by_temperature_w_per_m_k": {"100 K": 0.43, "150 K": 0.6, "200 K": 0.718, "250 K": 0.804, "300 K": 0.868, "400 K": 0.956, "500 K": 1.01, "600 K": 1.05}}, "dielectric_response": {"method": "Perturbation theory in r²SCAN+rVV10 by our DFT code, on a shifted 2×2×2 mesh, with the ions' part from the harmonic modes at Γ. One soft mode can dominate that part in a cell.", "known_error": "These weren't themselves checked against measurements. In 356 oxide cells both constants were a median 2% above those of a method in VASP, whose static constant erred by about 25% against measured oxides. That one was 1.6 to 1.8 times too high for five of nine films with much La or Zr, and only 0.4 to 0.6 of the four highest measured constants, those of Nb₂O₅, SrTa₂O₆, LaLuO₃ and a bismuth borate.", "electronic_dielectric_constant": 2.25, "static_dielectric_constant": 4.5, "mean_born_charges_e": {"Al": 2.82, "B": 2.28, "O": -1.59, "P": 3.43, "Si": 3.29}}, "run_times": ["r²SCAN+rVV10 relaxation, perturbation theory with a field and Allen–Feldman sums in our DFT code (99 atoms): 398 s on 16 vCPUs (AMD EPYC)."]}